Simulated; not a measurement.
{"formula": "Tl2U2PuSe6", "space_group": "C2/m", "property": "a calculation that gave no result", "of": {"calculation": "relaxation and ground state"}, "method": {"name": "r²SCAN+rVV10", "program": "dft"}, "structure": {"left_out_as_possibly_compressed": true, "relaxed_in": null, "starting_structure": "a calculated one from the Alexandria database"}, "notes_on_the_results": {"notes": ["The electrons settled in another state when the bands were calculated."]}, "run_times": {"relaxation_and_ground_state": ["The learned potential PET-OMat, first guess at the structure, which DFT may not use (11 atoms): 8 s on 4 vCPUs (Intel Xeon).", "r²SCAN+rVV10 single point (11 atoms, 30 k-points, spin-polarised): 4.3 min on 4 vCPUs (Intel Xeon).", "r²SCAN+rVV10 single point, 17 runs (spin-polarised, light settings): from 32 s (11 atoms, 100 k-points) to 33 min (22 atoms, 64 k-points) on 16 vCPUs, summing to 2.9 h.", "r²SCAN+rVV10 relaxation, 2 runs (spin-polarised): 11 min (11 atoms, 108 k-points, 9 steps) and 16 min (22 atoms, 54 k-points, 7 steps) on 16 vCPUs (Intel Xeon).", "r²SCAN+rVV10 relaxation, 7 runs (spin-polarised): from 24 min (11 atoms, 294 k-points, 5 steps) to 2.3 h (22 atoms, 60 k-points, 6 steps) on 32 vCPUs (Intel Xeon), summing to 9.1 h.", "r²SCAN+rVV10 single point, with its SCF unconverged, 2 runs (22 atoms, spin-polarised, light settings): 3.1 min (48 k-points) and 9.9 min (64 k-points) on 16 vCPUs.", "r²SCAN+rVV10 relaxation, with its SCF unconverged, 5 runs (spin-polarised): from 5.7 min to 19 min (both of those: 22 atoms, 60 k-points) on 16 vCPUs, summing to 59 min.", "r²SCAN+rVV10 single point with band energies, with its SCF unconverged, 5 runs (22 atoms, 147 k-points, bands at 120 k-points, spin-polarised): 4.0 to 32 min each on 16 vCPUs, summing to 87 min.", "r²SCAN+rVV10 single point with band energies, 2 runs (22 atoms, 147 k-points, bands at 120 k-points, spin-polarised): 28 to 38 min each on 32 vCPUs (Intel Xeon).", "r²SCAN+rVV10 single point with band energies (22 atoms, 147 k-points, bands at 120 k-points, spin-polarised): 4.2 min on 16 vCPUs (AMD EPYC).", "Together these used 426 vCPU-hours."]}}